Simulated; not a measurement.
{"formula": "LiSr3IrO6", "space_group": "C2/c", "property": "altermagnetism and spin splitting", "method": {"name": "r²SCAN", "program": "dft", "known_error": "Its classing of a given order agreed with a second analysis for all 137 antiferromagnets in our tests, so it is as sure as the calculated order and structure."}, "notes": ["The values leave out spin–orbit coupling.", "The remaining notes are on the crystal's structure and ground state.", "The magnetic orders were compared without spin–orbit coupling, which is strong on Ir, and can change which is lowest.", "r²SCAN can choose the wrong magnetic order, or give one to a crystal that really has none."], "caution": "The crystal's structure or ground state is in some doubt; see the notes after the results.", "structure": {"cell": {"a": 9.163, "b": 9.646, "c": 6.757, "beta": 92.5}, "sites": [["Li", "4e", 0, 0.7391, 0.25], ["Sr", "4e", 0, 0.3924, 0.25], ["Sr", "8f", 0.1842, 0.0713, 0.3934], ["Ir", "4c", 0.25, 0.25, 0], ["O", "8f", 0.0721, 0.1524, 0.0553], ["O", "8f", 0.1297, 0.4138, 0.9137], ["O", "8f", 0.2264, 0.1843, 0.7184]], "relaxed_in": "r²SCAN", "starting_structure": "a calculated one from the Materials Project"}, "values": {"is_altermagnet": false, "largest_spin_moment_within_a_sphere_μB": 0.8, "best_other_order_less_best_altermagnet_meV_per_magnetic_atom": -5.0}, "ground_state": {"method": "r²SCAN", "program": "dft", "energy_above_hull_meV_per_atom": 0, "magnetic_order": "antiferromagnetic"}, "notes_on_the_results": {"notes": ["In the calculated order, spins are opposed in all of the Ir–Ir pairs at 5.57 Å and in all at 5.81 Å. The real crystal's pattern can be another.", "It isn't an altermagnet, since a translation takes one spin's atoms to the other's, which makes the two spins' bands the same at every k-point. Of the orders that were searched, the best altermagnet lies 5 meV per Ir higher.", "The remaining notes are on the crystal's structure and ground state.", "The crystal's relaxation began in space group R-3c with 22 atoms in the primitive cell, and didn't keep that symmetry.", "Against the structure on which the magnetic orders were first compared, the lowest one's relaxation strains the crystal by up to 1.3% and shifts atoms by up to 0.11 Å.", "The ground state's band edges weren't searched for again with spin–orbit coupling, so its gap with that may be too wide.", "Without a U, the gap in r²SCAN of a compound with moments on an open d shell can be several times too narrow.", "By the formula's charges, its Ir has four 5d electrons, and in an octahedron spin–orbit coupling usually leaves such an ion with no moment (J = 0). So the real crystal may well have no moments on Ir, and no order of them. In our tests K₂OsBr₆ and Ba₂YIrO₆ kept their moments even with the coupling, though both are really non-magnetic (Warzanowski et al., doi:10.1103/PhysRevB.108.125120, 2023; and Hammerath et al., arXiv:1707.06027, 2017)."]}}